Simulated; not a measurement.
{"formula": "Fr2TcF6", "space_group": "P-3m1", "property": "band gap", "method": {"name": "HSE06, without phonons or spin–orbit coupling", "program": "dft", "known_error": "In our one test on a magnet of a 4d or 5d metal HSE06's gap was about 2 eV wider than the measured one, and in 44 magnetic insulators of 3d metals it missed by 0.7 eV on average."}, "notes": ["Whether the gap is direct is judged in the zone of the magnetic cell, which is twice as large as the crystal's primitive cell and folds its bands.", "Excitations within a partly filled d shell can absorb light far below this gap.", "Spin–orbit coupling, which is left out, may change this gap.", "The remaining notes are on the crystal's structure and ground state.", "Nearly all the compounds of Fr from which the hull is built are copies of like elements' compounds, so a missing competing phase is likelier than usual.", "r²SCAN can choose the wrong magnetic order, or give one to a crystal that really has none."], "caution": "The crystal's structure or ground state is in some doubt; see the notes after the results.", "structure": {"cell": {"a": 6.397, "c": 5.082}, "sites": [["Fr", "2d", "1/3", "2/3", 0.2975], ["Tc", "1a", 0, 0, 0], ["F", "6i", 0.1464, 0.8536, 0.7877]], "relaxed_in": "r²SCAN", "starting_structure": "a guess, made by putting other elements into another crystal's structure, with its cell estimated from like compounds, by learned potentials and a fit to DFT's volumes"}, "values": {"band_gap_eV": 4.48, "gap_type": "direct", "least_direct_gap_eV": 4.48, "band_gap_with_spin_orbit_eV": null}, "ground_state": {"method": "r²SCAN", "program": "dft", "energy_above_hull_meV_per_atom": 0, "band_gap_eV": 2.88, "band_gap_with_spin_orbit_eV": 2.81, "magnetic_order": "antiferromagnetic", "kind_of_order_is_decided_in_this_method": false}, "notes_on_the_results": {"notes": ["HSE06 with spin–orbit coupling isn't set up here for magnets. The change that the coupling makes in r²SCAN would leave a gap of 4.41 eV, but what it does to this partly filled shell there needn't hold in HSE06.", "The remaining notes are on the crystal's structure and ground state.", "The magnetic order is undecided, since the lowest states are too close to rank with confidence."]}, "run_times": {"this_property": ["HSE06 single point with band energies (18 atoms, 18 k-points, bands at 7 k-points, spin-polarised): 69 s on 32 vCPUs (Intel Xeon)."]}}